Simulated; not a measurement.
{"formula": "NaBiO3", "space_group": "R-3", "property": "the gap, split-off energies, and Rashba and valley splittings of an insulator", "method": {"name": "a study of the band edges with spin–orbit coupling, starting from the crystal as relaxed in r²SCAN", "program": "dft", "settings": {"functional": "r2SCAN"}, "run_in": "r²SCAN with spin–orbit coupling", "as_run": ["The DFT code calculated the crystal again in r²SCAN with spin–orbit coupling, self-consistently and with no atom moved."], "in_general": "The DFT code finds the band edges self-consistently with spin–orbit coupling, on the ground state's structure. A Rashba or other linear coefficient is half the slope at which the spins' branches part, from where time reversal joins them. In r²SCAN, split-off energies lie typically 5% under the measurements in Carrier and Wei (arXiv:cond-mat/0403409). One giant Rashba splitting matches Sakano's photoemission (arXiv:1205.3005). The gaps are too narrow. The DFT code gives the levels and spins. Our own scripts take their differences and slopes, and take the crystal field out of a split-off energy by Hopfield's model."}, "notes": ["The DFT code calculated the crystal again in r²SCAN with spin–orbit coupling, self-consistently and with no atom moved.", "The crystal has an inversion, which with time reversal keeps every level twofold, so no band's spins are split."], "values": {"band_gap_with_spin–orbit_coupling_in_r²SCAN_in_eV": 1.75, "split-off_energy_of_the_valence_edge_in_r²SCAN_in_eV": null, "spin_splitting_at_the_valence_edge_in_r²SCAN_in_meV": 0, "linear_coefficient_of_the_valence_edge's_spin_splitting_in_r²SCAN_in_eV_Å": 0, "share_of_Rashba's_pattern_in_the_valence_edge's_spins_in_r²SCAN_in_%": 0, "share_of_the_valence_edge's_spins_on_one_axis_in_r²SCAN_in_%": null, "overall_share_of_the_valence_edge's_spins_on_one_axis_in_r²SCAN_in_%": null, "split-off_energy_of_the_conduction_edge_in_r²SCAN_in_eV": null, "spin_splitting_at_the_conduction_edge_in_r²SCAN_in_meV": 0, "linear_coefficient_of_the_conduction_edge's_spin_splitting_in_r²SCAN_in_eV_Å": 0, "share_of_Rashba's_pattern_in_the_conduction_edge's_spins_in_r²SCAN_in_%": 0, "share_of_the_conduction_edge's_spins_on_one_axis_in_r²SCAN_in_%": null, "overall_share_of_the_conduction_edge's_spins_on_one_axis_in_r²SCAN_in_%": null, "valley_splitting_of_the_valence_edge_in_r²SCAN_in_meV": 0}, "structure": {"cell": {"a": 5.586, "c": 15.893}, "sites": [["Na", "6c", 0, 0, 0.1388], ["Bi", "6c", 0, 0, 0.3433], ["O", "18f", 0.0169, 0.3869, 0.9254]], "relaxed_in": "r²SCAN", "starting_structure": "a measured one from the Crystallography Open Database"}, "notes_on_the_results": {"notes": ["Band gap with the coupling: 1.75 eV, indirect, from a point near k = (0.54, −0.38, 0.42) to Γ, against 1.72 eV without it. Here k is in the reciprocal axes of the conventional cell.", "Without the coupling, neither edge is a threefold level that lies clear of the other bands, so no split-off energy is given."]}, "run_times": {"this_calculation": ["r²SCAN+SOC single point with band energies (10 atoms, 4×4×4 k-mesh, with a search for the band edges over many further k-points): 4 s on 16 vCPUs (AMD EPYC)."]}}